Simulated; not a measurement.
{"formula": "CaRuBO5", "space_group": "C2/c", "property": "altermagnetism and spin splitting", "method": {"name": "r²SCAN", "program": "dft", "known_error": "Its classing of a given order agreed with a second analysis for all 137 antiferromagnets in our tests, so it is as sure as the calculated order and structure."}, "notes": ["The remaining notes are on the crystal's structure and ground state.", "r²SCAN can choose the wrong magnetic order, or give one to a crystal that really has none."], "caution": "The crystal's structure or ground state is in some doubt; see the notes after the results.", "structure": {"cell": {"a": 6.307, "b": 8.358, "c": 6.933, "beta": 114.68}, "sites": [["Ca", "4e", 0, 0.3449, 0.25], ["Ru", "4a", 0, 0, 0], ["B", "4e", 0, 0.6895, 0.25], ["O", "4e", 0, 0.0773, 0.25], ["O", "8f", 0.1032, 0.2138, 0.6318], ["O", "8f", 0.1762, 0.4212, 0.9083]], "relaxed_in": "r²SCAN", "starting_structure": "a calculated one from the Alexandria database"}, "values": {"is_altermagnet": false, "largest_spin_moment_within_a_sphere_μB": 1.27, "best_other_order_less_best_altermagnet_meV_per_magnetic_atom": -33}, "ground_state": {"method": "r²SCAN", "program": "dft", "energy_above_hull_meV_per_atom": 70, "magnetic_order": "antiferromagnetic"}, "notes_on_the_results": {"notes": ["In the calculated order, spins are opposed in all of the Ru–Ru pairs at 3.47 Å. The real crystal's pattern can be another.", "It isn't an altermagnet, since a translation takes one spin's atoms to the other's, which makes the two spins' bands the same at every k-point. Of the orders that were searched, the best altermagnet lies 33 meV per Ru higher. That compares the best order of each sort on the structure and k-points of the search's rougher runs, and so leaves out what each gains by relaxing.", "The remaining notes are on the crystal's structure and ground state.", "Without a U, the gap in r²SCAN of a compound with moments on an open d shell can be several times too narrow.", "The ground state leaves out spin–orbit coupling, which is strong on Ru, and can change or remove the moments, and with them the order and any gap."]}}